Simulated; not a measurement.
{"formula": "TlInS2", "space_group": "I4/mcm", "property": "effective masses", "method": {"name": "r²SCAN+rVV10 without spin–orbit coupling or phonons, as the bare bands' conductivity masses, averaged over each edge's carriers at 300 K", "program": "The DFT code and BoltzTraP2 26.3.1", "known_error": "Without spin–orbit coupling, masses in compounds of Tl, Pb, Bi, Po or At can be far off, and in our tests on two lead chalcogenides were about four times the measured ones or more."}, "notes": ["A carrier's mass is the harmonic mean over directions.", "The distance to the next band is the least at one k-point, among the states within 0.1 eV of the edge.", "Spin–orbit coupling on its heavy atoms can change the masses markedly.", "Coordinates of k are in the reciprocal axes of the conventional cell.", "The remaining notes are on the crystal's structure and ground state.", "Without spin–orbit coupling, a narrow gap in r²SCAN+rVV10 of a compound of Sb, Te, Hg or Tl can be too wide as well as too narrow.", "With spin–orbit coupling a gap in r²SCAN+rVV10 is usually too narrow, so it needn't be nearer the real one than the gap without."], "values": {"electron_mass_mₑ": 0.41, "electron_masses_by_direction_mₑ": {"in the ab plane": 0.56, "along c": 0.27}, "electron_density_of_states_mass_mₑ": 0.42, "effective_density_of_conduction_states_at_300_K_per_cm3": 6.9e+18, "conduction_bottom_at": "zone-boundary point k = (1, 0, 0)", "distance_to_the_next_conduction_band_eV": 1.72, "hole_mass_mₑ": 0.57, "hole_masses_by_direction_mₑ": {"in the ab plane": 0.43, "along c": 1.9}, "hole_density_of_states_mass_mₑ": 0.69, "effective_density_of_valence_states_at_300_K_per_cm3": 1.4e+19, "valence_top_at": "zone-boundary point k = (1, 0, 0)", "distance_to_the_next_valence_band_eV": 1.08}, "structure": {"cell": {"a": 7.794, "c": 6.663}, "sites": [["Tl", "4a", 0, 0, 0.25], ["In", "4b", 0, 0.5, 0.25], ["S", "8h", 0.1685, 0.6685, 0]], "relaxed_in": "r²SCAN+rVV10", "starting_structure": "a calculated one from the Materials Project"}, "ground_state": {"method": "r²SCAN+rVV10", "program": "dft", "energy_above_hull_meV_per_atom": 30, "magnetic_order": "none"}, "notes_on_the_results": {"notes": ["The remaining notes are on the crystal's structure and ground state.", "The crystal lies 30 meV per atom above another structure of this formula, a measured one (COD 7222901) in space group P6_3/mmc."]}, "run_times": {"this_property": ["r²SCAN+rVV10 single point with band energies, 2 runs (8 atoms, 45 k-points): 5 s (bands at 36 k-points) and 8 s (bands at 88 k-points) on 4 vCPUs (AMD EPYC).", "r²SCAN+rVV10 single point with band energies, 4 runs (8 atoms, 45 k-points): from 6 s (bands at 134 k-points) to 10 s (bands at 320 k-points) on 16 vCPUs (AMD EPYC), summing to 32 s.", "BoltzTraP2, band interpolation and Boltzmann transport (8 atoms, 2 bands, 337 irreducible k-points): 11 s on 4 vCPUs (AMD EPYC).", "Together these used 10 vCPU-minutes."]}}